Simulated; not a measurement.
{"formula": "Fe4OF7", "space_group": "Cc", "property": "orbital make-up of the electronic states", "method": {"name": "r²SCAN+U (U = 2.5 eV on Fe), with Löwdin's projections of the states", "program": "our DFT code", "known_error": "In our tests on eleven compounds of Cr to Ni, VASP's U, which acts on other orbitals than our DFT code's, gave the d states 1 to 9 points more of the valence edge, in one made the lowest empty state another band's, and moved the d states' centre up by up to 0.4 eV and the anion's p down by up to 0.6 in the five where those were compared, while another choice of orbitals often changes a share by 10 to 60% of itself."}, "notes": ["Our DFT code projects the states on free atoms' orbitals, made orthogonal by Löwdin's method, and our own script averages over energy, so counts and shares are approximate.", "A shell's centre is the mean energy of the middle 80% of its filled states, over all its element's atoms, and its marks are the means around their 10% and 90% points. Its count includes its share of the bonds, so a formally empty shell has one too.", "What a shell has below the lowest energy that is counted, as in the 2s bands of N, O and F, is left out, so its count can be short.", "Energies are from the valence-band top, and states are counted down to −12 eV. A shell may have gaps between its marks, so its centre is a mean and needn't be a level. Weight in a distant band can pull a mark far out, and the centre too.", "The U lowers the filled states of the shell that it acts on and raises the empty ones, so these figures depend on its size.", "The shares of the highest filled and the lowest empty state are means over any states that are degenerate with them. Those within 0.3 eV can differ, since a flatter band nearby can outweigh that state.", "The rest of the states lies in shells that aren't named, such as most elements' outer s, or in no orbital, as between the atoms. Most metals' empty p shells aren't projected on, so their neighbours' counts and shares take in part of that weight.", "The remaining notes are on the crystal's structure and ground state.", "In our tests on five chlorides and bromides, the gap in r²SCAN with a U was up to 1.5 eV too narrow. We have tested no fluoride, whose gap may be several eV too narrow.", "r²SCAN+U can choose the wrong magnetic order, or give one to a crystal that really has none."], "caution": "The crystal's structure or ground state is in some doubt; see the notes after the results.", "structure": {"cell": {"a": 6.482, "b": 18.831, "c": 5.706, "beta": 124.64}, "sites": [["Fe", "4a", 0, 0.0658, 0], ["Fe", "4a", 0.008, 0.1847, 0.5537], ["Fe", "4a", 0.4809, 0.0674, 0.0155], ["Fe", "4a", 0.4859, 0.1875, 0.5207], ["O", "4a", 0.1335, 0.1111, 0.8376], ["F", "4a", 0.1399, 0.1326, 0.3282], ["F", "4a", 0.1424, 0.3618, 0.8229], ["F", "4a", 0.1569, 0.3911, 0.3194], ["F", "4a", 0.33, 0.2605, 0.2207], ["F", "4a", 0.3295, 0.0126, 0.2346], ["F", "4a", 0.3481, 0.4858, 0.7118], ["F", "4a", 0.3613, 0.2382, 0.7465]], "relaxed_in": "r²SCAN+U (U = 2.5 eV on Fe)", "starting_structure": "a calculated one from the Alexandria database"}, "values": {"filled_shells": {"Fe 3d": {"electrons_per_atom": 6.0, "centre_eV": -4.23, "lower_mark_eV": -8.1, "upper_mark_eV": -0.8}, "O 2p": {"electrons_per_atom": 5.1, "centre_eV": -3.53, "lower_mark_eV": -6.6, "upper_mark_eV": -1.8}, "F 2p": {"electrons_per_atom": 5.7, "centre_eV": -5.76, "lower_mark_eV": -7.5, "upper_mark_eV": -3.8}}, "shares_within_0.3_eV_of_the_valence_band_top_percent": {"Fe 3d": 96, "F 2p": 4, "the rest": 1}, "shares_within_0.3_eV_of_the_conduction_band_bottom_percent": {"Fe 3d": 88, "O 2p": 8, "F 2p": 3, "the rest": 1}, "shares_of_the_highest_filled_state_percent": {"Fe 3d": 98, "F 2p": 2}, "shares_of_the_lowest_empty_state_percent": {"Fe 3d": 88, "O 2p": 6, "F 2p": 3, "the rest": 3}}, "ground_state": {"method": "r²SCAN+U", "program": "our DFT code", "energy_above_hull_meV_per_atom": 38, "magnetic_order": "antiferromagnetic"}, "notes_on_the_results": {"notes": ["The remaining notes are on the crystal's structure and ground state.", "Another structure of this formula, one from the Materials Project in space group Cm, lies 7 meV per atom below the crystal.", "The electrons with a U may settle in several states, and this is the lowest that a search found in this cell."]}, "run_times": {"this_property": ["Our DFT code, r²SCAN+U single point with density of states (48 atoms, 75 k-points, 363-point k-mesh for the density of states, spin-polarised): 25 min on 16 vCPUs (Intel Xeon)."]}}